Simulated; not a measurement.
{"formula": "La3CoWO6S3", "space_group": "P6_3/m", "property": "dielectric response", "method": {"name": "r²SCAN perturbation theory, at 0 K", "program": "dft"}, "notes": ["In our tests on crystals that have gaps under 1.5 eV and no Pb or Bi, the electronic permittivity was up to 40% off.", "The indices and the reflectance, at normal incidence, hold well below the gap and above the vibrations, and the polarisability is by Clausius and Mossotti's relation. A single permittivity is a mean over directions, and the single index and the reflectance follow from the mean electronic permittivity. The principal indices are listed lowest first, and the birefringence is their spread.", "Tensors have x along a and y in the plane of a and b, and a Born tensor is that of the atom at its site's listed position, with a row for each direction of the field.", "The listed frequencies are harmonic, at Γ and transverse, with each degenerate set given once. Stability away from Γ wasn't calculated.", "The values leave out spin–orbit coupling.", "The remaining notes are on the crystal's structure and ground state.", "The gap in r²SCAN is typically 20 to 30% too narrow, by our tests."], "caution": "Some of these results are doubtful; see the notes after them.", "values": {"static_permittivity": 23.0, "electronic_permittivity": 6.81, "ionic_permittivity": 16.2, "refractive_index": 2.61, "principal_refractive_indices": [2.491, 2.491, 2.834], "birefringence": 0.344, "reflectance_below_the_gap": 0.199, "electronic_polarisability_Å3_per_formula_unit": 33.3, "static_permittivity_tensor": [[22.0, 0, 0], [0, 22.0, 0], [0, 0, 24.9]], "electronic_permittivity_tensor": [[6.2, 0, 0], [0, 6.2, 0], [0, 0, 8.03]], "born_charges_e": [{"site": "La", "mean": 4.69, "tensor": [[5.49, 0.49, 0], [0.69, 4.06, 0], [0, 0, 4.51]]}, {"site": "Co", "mean": 1.48, "tensor": [[1.2, -0.04, 0], [0.04, 1.2, 0], [0, 0, 2.06]]}, {"site": "W", "mean": 6.63, "tensor": [[5.86, 0.11, 0], [-0.11, 5.86, 0], [0, 0, 8.16]]}, {"site": "O", "mean": -2.75, "tensor": [[-2.34, -0.29, -0.61], [-0.38, -2.99, -0.36], [-0.86, -0.39, -2.92]]}, {"site": "S", "mean": -1.89, "tensor": [[-1.7, 0.49, 0], [0.5, -1.89, 0], [0, 0, -2.09]]}], "infrared_active_frequencies_cm-1": [85, 110, 119, 136, 151, 232, 242, 286, 289, 332, 380, 498, 576, 585], "permittivity_that_each_adds": [1.03, 1.36, 3.15, 1.53, 3.22, 0.4, 0.07, 0.68, 0.81, 1.78, 1.22, 0.3, 0.19, 0.43], "other_optical_frequencies_cm-1": [79, 86, 98, 99, 100, 113, 118, 136, 156, 167, 174, 199, 203, 203, 205, 232, 244, 247, 249, 256, 266, 271, 279, 279, 321, 324, 339, 348, 350, 365, 427, 474, 506, 546, 548, 583, 604, 631, 765, 770], "highest_polar_longitudinal_frequency_cm-1": 635}, "structure": {"cell": {"a": 9.385, "c": 5.539}, "sites": [["La", "6h", 0.4055, 0.09, 0.25], ["Co", "2b", 0, 0, 0], ["W", "2c", "1/3", "2/3", 0.25], ["O", "12i", 0.1626, 0.5265, 0.0259], ["S", "6h", 0.0441, 0.8318, 0.25]], "relaxed_in": "r²SCAN", "starting_structure": "a calculated one from the Alexandria database"}, "ground_state": {"method": "r²SCAN", "program": "dft", "energy_above_hull_meV_per_atom": 0, "magnetic_order": "none"}, "notes_on_the_results": {"notes": ["The k-mesh may be coarse for the vibrations. It wasn't refined further, since a small error in their forces would change the static permittivity by under 4%.", "The least direct gap is only 1.35 eV in r²SCAN, whose gaps are usually too narrow, so the electronic permittivity and the figures that grow with it may be too large. In our tests r²SCAN's ε∞ was 7% above measurement in GaAs, but 29% in Cu₂O, whose band edge has d states.", "Of the 16.2 that the ions add to the mean permittivity, 3.22 comes from the vibration at 151 cm⁻¹ (kinetic energy 44% W, 36% La and 16% O), 3.15 from that at 119 cm⁻¹ (39% S, 34% Co and 24% La) and 1.78 from that at 332 cm⁻¹ (75% O and 21% W). The lowest vibration that adds 0.1 or more is at 85 cm⁻¹ (42% S and 36% Co), and adds 1.03. The polar vibrations' mean frequency, weighted by what each adds and taken over inverse squares, is 146 cm⁻¹.", "The lowest optical vibration's kinetic energy is 49% La and 45% W, and the highest one's 100% O.", "The structure's symmetry forbids piezoelectricity."], "on_the_method": {"known_error": "In our tests against measurements, in r²SCAN, electronic permittivities over 5, in transition metals' compounds, were typically 16% too high (12 crystals), and static ones from 20 to 40 were 16% off (20, mostly measured at room temperature)."}}, "run_times": {"this_property": ["r²SCAN DFPT Γ-point phonons, permittivity and Born charges with their ground state (28 atoms, 96 k-points, further k-points of its own for the field's response): 2.5 min on 16 vCPUs (AMD EPYC)."]}}